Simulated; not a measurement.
{"formula": "Y6P3SeS2", "space_group": "C2/m", "property": "orbital make-up of the electronic states", "method": {"name": "r²SCAN, with Löwdin's projections of the states", "program": "our DFT code", "known_error": "In our tests on 61 crystals, our DFT code and VASP agreed within 0.05 eV on a centre and 1 point on a share nine times in ten, but another choice of orbitals often changes a share by 10 to 60% of itself, and typically moves a centre by 0.1 eV, or by 0.3 for an early metal's d and 0.7 for a metal's p."}, "notes": ["Our DFT code projects the states on free atoms' orbitals, made orthogonal by Löwdin's method, and our own script averages over energy, so counts and shares are approximate.", "A shell's centre is the mean energy of the middle 80% of its filled states, over all its element's atoms, and its marks are the means around their 10% and 90% points. Its count includes its share of the bonds, so a formally empty shell has one too.", "Energies are from the Fermi level, and states are counted down to −17 eV. A shell may have gaps between its marks, so its centre is a mean and needn't be a level. Weight in a distant band can pull a mark far out, and the centre too.", "Densities of states are of both spins, and are converged to about 5%, except beside narrow peaks and in dips. Those at the Fermi level are averaged over about 0.1 eV, so beside a steep edge they take in its tail.", "The rest of the states lies in shells that aren't named, such as most elements' outer s, or in no orbital, as between the atoms. Most metals' empty p shells aren't projected on, so their neighbours' counts and shares take in part of that weight.", "The d shell of Y is wide enough to take in part of the neighbours' states, so its weight in the filled states and at the Fermi level can be too high.", "These states are calculated without spin–orbit coupling, which would split Se 4p."], "structure": {"cell": {"a": 17.441, "b": 3.985, "c": 8.006, "beta": 103.58}, "sites": [["Y", "4i", 0.1648, 0, 0.0884], ["Y", "4i", 0.1716, 0, 0.5791], ["Y", "4i", 0.4983, 0, 0.763], ["P", "2a", 0, 0, 0], ["P", "4i", 0.3341, 0, 0.6675], ["Se", "2c", 0, 0, 0.5], ["S", "4i", 0.3328, 0, 0.1664]], "relaxed_in": "r²SCAN", "starting_structure": "a calculated one from the Alexandria database"}, "values": {"filled_shells": {"Y 4d": {"electrons_per_atom": 2.0, "centre_eV": null, "lower_mark_eV": null, "upper_mark_eV": -0.5}, "P 3p": {"electrons_per_atom": 4.0, "centre_eV": -3.4, "lower_mark_eV": -4.6, "upper_mark_eV": -2.7}, "Se 4p": {"electrons_per_atom": 4.7, "centre_eV": -4.85, "lower_mark_eV": -5.9, "upper_mark_eV": -3.4}, "S 3p": {"electrons_per_atom": 4.7, "centre_eV": -5.1, "lower_mark_eV": -6.0, "upper_mark_eV": -3.8}}, "states_at_the_fermi_level_per_eV_per_atom": 0.32, "mean_states_per_eV_per_atom_in_ranges_from_the_fermi_level": {"−1.5 to 0 eV": 0.17, "−0.3 to 0 eV": 0.29, "0 to 0.3 eV": 0.32, "0 to 1.5 eV": 0.46}, "shares_at_the_fermi_level_percent": {"Y 4d": 83, "P 3p": 5, "S 3p": 4, "Se 4p": 2, "the rest": 6}, "states_at_the_fermi_level_per_eV_per_atom_of_its_element": {"Y 4d": 0.53, "P 3p": 0.07, "Se 4p": 0.08, "S 3p": 0.072}}, "ground_state": {"method": "r²SCAN", "program": "our DFT code", "energy_above_hull_meV_per_atom": 4, "magnetic_order": "none"}, "notes_on_the_results": {"notes": ["Part of Y 4d lies far down, among the s bands, which pull its lower mark down to −10.2 eV, and can pull its centre too, which comes out at −3.93 eV, so neither is given as a value.", "Within 1.5 eV of the Fermi level the density of states, per eV and atom and averaged over about 0.1 eV, is highest (0.68) at the upper end of that range. Within 1.5 eV of the Fermi level it is lowest (0.030) at the lower end of that range."]}, "run_times": {"this_property": ["Our DFT code, r²SCAN single point with density of states (12 atoms, 405 k-points, 2,601-point k-mesh for the density of states): 74 s on 16 vCPUs (AMD EPYC)."]}}